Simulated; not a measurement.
{"formula": "LaPd4Ga6", "space_group": "P-6m2", "property": "Bader charges", "method": {"name": "r²SCAN, with Bader's analysis of the density", "program": "our DFT code", "known_error": "In our tests on over 100 crystals, our DFT code's and VASP's mean charges of an element differed by 0.01 e in the median, and by about 0.3 e at most, in perchlorates, where our DFT code's match a calculation with all the electrons."}, "notes": ["Sites are numbered by element in the order of the structure's list, and are given only where an element's atoms differ by 0.05 e or more.", "A Bader charge is not an oxidation state: in a salt it's usually smaller, and in an alloy it also counts how the atoms share the space.", "Our own script averages the atoms' charges, and gives any maximum of the density on a bond between two like atoms of a non-metal or metalloid to those atoms.", "Electrons between the atoms, as in an electride, count as an atom's unless the density has a maximum there."], "values": {"mean_charges_e": {"La": 1.6, "Pd": -0.87, "Ga": 0.32}, "charges_of_unlike_sites_e": {"Pd1": -1.02, "Pd2": -0.82, "Ga1": 0.39, "Ga2": 0.24}, "mean_basin_volumes_Å3": {"La": 21.9, "Pd": 19.5, "Ga": 15.0}}, "structure": {"cell": {"a": 7.299, "c": 4.113}, "sites": [["La", "1a", 0, 0, 0], ["Pd", "1c", "1/3", "2/3", 0], ["Pd", "3k", 0.7966, 0.2034, 0.5], ["Ga", "3j", 0.5357, 0.4643, 0], ["Ga", "3k", 0.2008, 0.7992, 0.5]], "relaxed_in": "r²SCAN", "starting_structure": "a calculated one from the Alexandria database"}, "ground_state": {"method": "r²SCAN", "program": "our DFT code", "energy_above_hull_meV_per_atom": 55, "magnetic_order": "none"}, "run_times": {"this_property": ["Our DFT code, r²SCAN single point with Bader charges (11 atoms, 588 k-points): 38 s on 4 vCPUs (AMD EPYC)."]}}